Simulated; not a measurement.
{"formula": "ZrAg2Zn", "space_group": "P4mm", "property": "electric field gradients and quadrupole couplings", "method": {"name": "r²SCAN", "program": "dft", "known_error": "In our tests on 74 crystals, 83 quadrupole couplings of various elements lay typically 10% from the measured ones, and within 25% four times in five, though small ones can be far off."}, "notes": ["The gradients are for atoms at rest. Vzz is the tensor's principal value of largest size. A coupling is the size of eQVzz/h, for the isotope's tabulated quadrupole moment Q (Stone, IAEA, INDC(NDS)-0833, 2021). A site's number counts its element's sites in the structure's order."], "caution": "Some of these results are doubtful; see the notes after them.", "values": {"sites": {"Zr": {"Vzz_1e21_V_per_m2": 3.66, "asymmetry": 0.0, "isotope": "91Zr", "quadrupole_coupling_size_MHz": 15.6, "highest_NQR_line_MHz": 4.67}, "Ag1": {"Vzz_1e21_V_per_m2": -1.44, "asymmetry": 0.0}, "Ag2": {"Vzz_1e21_V_per_m2": -1.82, "asymmetry": 0.0}, "Zn": {"Vzz_1e21_V_per_m2": -0.25, "asymmetry": 0.0, "Vzz_axis": "along c", "isotope": "67Zn", "quadrupole_coupling_size_MHz": 0.747, "highest_NQR_line_MHz": 0.224}}}, "structure": {"cell": {"a": 3.164, "c": 7.103}, "sites": [["Zr", "1a", 0, 0, 0], ["Ag", "1a", 0, 0, 0.4661], ["Ag", "1b", 0.5, 0.5, 0.7171], ["Zn", "1b", 0.5, 0.5, 0.2541]], "relaxed_in": "r²SCAN", "starting_structure": "a calculated one from the Alexandria database"}, "ground_state": {"method": "r²SCAN", "program": "dft", "energy_above_hull_meV_per_atom": 89, "magnetic_order": "none"}, "notes_on_the_results": {"notes": ["At Zn, a coarser mesh of k-points changes the gradient by 10%.", "At Zr, Ag1 and Ag2, a coarser mesh of k-points may change the gradient by up to a quarter, or by 0.04 × 10²¹ V/m² where it is small."]}, "run_times": {"this_property": ["r²SCAN single point with electric field gradients (4 atoms, 13,750 k-points): 49 s on 16 vCPUs (Intel Xeon).", "r²SCAN single point with electric field gradients (4 atoms, 5,184 k-points): 29 s on 4 vCPUs (AMD EPYC).", "Together these used 15 vCPU-minutes."]}}